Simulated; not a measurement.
{"formula": "ScV2Pt9", "space_group": "P4/mmm", "property": "Bader charges", "method": {"name": "r²SCAN, with Bader's analysis of the density", "program": "our DFT code", "known_error": "In our tests on over 100 crystals, our DFT code's and VASP's mean charges of an element differed by 0.01 e in the median, and by about 0.3 e at most, in perchlorates, where our DFT code's match a calculation with all the electrons."}, "notes": ["Sites are numbered by element in the order of the structure's list, and are given only where an element's atoms differ by 0.05 e or more.", "A Bader charge is not an oxidation state: in a salt it's usually smaller, and in an alloy it also counts how the atoms share the space.", "Our own script averages the atoms' charges, and gives any maximum of the density on a bond between two like atoms of a non-metal or metalloid to those atoms.", "Electrons between the atoms, as in an electride, count as an atom's unless the density has a maximum there.", "The values leave out spin–orbit coupling.", "The remaining notes are on the crystal's structure and ground state.", "r²SCAN can give a metal moments that are too large, or that the real one lacks, and can choose the wrong order."], "caution": "The crystal's structure or ground state is in some doubt; see the notes after the results.", "values": {"mean_charges_e": {"Sc": 1.72, "V": 1.42, "Pt": -0.51}, "charges_of_unlike_sites_e": {"Pt1": -0.61, "Pt2": -0.47, "Pt3": -0.46, "Pt4": -0.52}, "mean_basin_volumes_Å3": {"Sc": 9.1, "V": 9.2, "Pt": 17.1}}, "structure": {"cell": {"a": 3.922, "c": 11.795}, "sites": [["Sc", "1a", 0, 0, 0], ["V", "2g", 0, 0, 0.335], ["Pt", "1c", 0.5, 0.5, 0], ["Pt", "2e", 0, 0.5, 0.5], ["Pt", "2h", 0.5, 0.5, 0.3362], ["Pt", "4i", 0, 0.5, 0.173]], "relaxed_in": "r²SCAN", "starting_structure": "a calculated one from the Alexandria database"}, "ground_state": {"method": "r²SCAN", "program": "our DFT code", "energy_above_hull_meV_per_atom": 5, "magnetic_order": "ferromagnetic", "kind_of_order_is_decided_in_this_method": false}, "notes_on_the_results": {"notes": ["The remaining notes are on the crystal's structure and ground state.", "The magnetic order is undecided, since the lowest states are too close to rank with confidence."]}, "run_times": {"this_property": ["Our DFT code, r²SCAN single point with Bader charges (12 atoms, 486 k-points, spin-polarised): 47 s on 16 vCPUs (AMD EPYC)."]}}